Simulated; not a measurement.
{"formula": "YIr3Si7", "space_group": "R-3c", "property": "band gap", "method": {"name": "HSE06, without phonons or spin–orbit coupling, but for the values that name the coupling", "program": "dft", "known_error": "In our tests on nine compounds of Pd, Pt or Ir without moments, none an oxide, fluoride or chloride, HSE06 missed the measured gap by 0.3 eV on average, either way."}, "notes": ["In our tests on eight semiconductors of Ru or Ir, HSE06's gaps were 0.3 eV wider than measured on average, and r²SCAN's were the nearer in six.", "HSE06's band edges were sought on its k-mesh, at points where the ground state's bands lie at or near their edges, and where its own levels pointed to a narrower gap. So a place that symmetry doesn't fix is usually taken from those bands, and is only rough.", "The change that spin–orbit coupling makes to the gap is from HSE06 made self-consistent with it.", "Coordinates of k are in the reciprocal axes of the conventional cell."], "caution": "The crystal's structure or ground state is in some doubt; see the notes after the results.", "values": {"band_gap_eV": 0.21, "gap_type": "indirect", "valence_top_at": "Γ", "conduction_bottom_at": "zone-boundary point k = (0, 0.5, 1)", "least_direct_gap_eV": 0.98, "least_direct_gap_at": "near k = (0.02, 0.08, 0.03)", "band_gap_with_spin_orbit_eV": 0.19, "least_direct_gap_with_spin_orbit_eV": 0.94}, "structure": {"cell": {"a": 7.588, "c": 20.105}, "sites": [["Y", "6b", 0, 0, 0], ["Ir", "18e", 0.3211, 0, 0.25], ["Si", "6a", 0, 0, 0.25], ["Si", "36f", 0.0119, 0.2003, 0.1379]], "relaxed_in": "r²SCAN", "starting_structure": "a calculated one from the Alexandria database"}, "ground_state": {"method": "r²SCAN", "program": "dft", "energy_above_hull_meV_per_atom": 0, "band_gap_eV": 0.0, "band_gap_with_spin_orbit_eV": 0.0, "magnetic_order": "none"}, "notes_on_the_results": {"notes": ["The remaining notes are on the crystal's structure and ground state.", "The ground state's bands, in r²SCAN, touch or overlap only slightly, and that functional can close a real gap."]}, "run_times": {"this_property": ["HSE06 single point with band energies, 8 runs (22 atoms): from 32 s (3×3×3 k-mesh, bands at 4 k-points) to 73 s (4×4×4 k-mesh, bands at 15 k-points) on 16 vCPUs (AMD EPYC), summing to 6.5 min.", "HSE06+SOC single point with band energies, 3 runs (22 atoms, 3×3×3 k-mesh): from 2.7 min (bands at 2 k-points) to 5.2 min (bands at 15 k-points) on 32 vCPUs (AMD EPYC), summing to 13 min.", "Together these used 8.6 vCPU-hours."]}}